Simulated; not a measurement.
{"formula": "Ba3Ga2Sn2", "space_group": "Immm", "property": "Mössbauer parameters", "of": {"nucleus": "119Sn"}, "method": {"name": "r²SCAN", "program": "dft", "known_error": "In our tests its isomer shifts missed 27 measured ones by 0.12 mm/s on average, and its splittings were typically a quarter off, and too large for tin(II)."}, "notes": ["The parameters are for atoms at rest. Velocities are for the γ ray of 23.87 keV. The splitting has the sign of eQVzz, for the excited level's tabulated quadrupole moment Q of −132 mb (Stone, IAEA, INDC(NDS)-0833, 2021).", "The isomer shift is against CaSnO₃ or SnO₂, from the density at the nucleus by a straight line that is fitted to the measured shifts of 27 sites. How well it ranks similar crystals hasn't been tested.", "Spin–orbit coupling is left out, which can move the gradients at and beside Sn. In our tests it moved some heavy elements' by next to nothing, and Bi's in Bi₂Se₃ by over half.", "Where the asymmetry is near 1, the signs and Vzz's axis say little."], "values": {"sites": {"Sn": {"isomer_shift_mm_per_s": 1.93, "quadrupole_splitting_mm_per_s": 1.02, "Vzz_1e21_V_per_m2": -11.0, "asymmetry": 0.86, "Vzz_axis": "along b"}}}, "structure": {"cell": {"a": 4.589, "b": 5.233, "c": 20.466}, "sites": [["Ba", "2a", 0, 0, 0], ["Ba", "4j", 0.5, 0, 0.1804], ["Ga", "4i", 0, 0, 0.4404], ["Sn", "4j", 0.5, 0, 0.3654]], "relaxed_in": "r²SCAN", "starting_structure": "a calculated one, made by putting other elements into a structure from the Materials Project or the Crystallography Open Database and relaxing it with the learned potential PET-OMat"}, "ground_state": {"method": "r²SCAN", "program": "dft", "energy_above_hull_meV_per_atom": 0, "magnetic_order": "none"}, "notes_on_the_results": {"notes": ["By Löwdin's projections, Sn's valence shell holds 1.32 s and 2.99 p electrons, of which the p orbital along the axis of Vzz holds 1.12 electrons, and the two across it 0.94 each on average. These counts move charge from anions to cations, so they compare only between sites with like neighbours, and to about 0.03 electron. In our tests an imbalance of under 0.2 electron followed the gradient poorly. In a few test crystals an s electron was worth about +3.6 mm/s of shift, and a p electron −0.4."]}, "run_times": {"this_property": ["r²SCAN single point with electric field gradients, 2 runs (7 atoms): 11 s (784 k-points) and 20 s (1,600 k-points) on 16 vCPUs (AMD EPYC).", "r²SCAN single point (7 atoms, 392 k-points): 24 s on 4 vCPUs (AMD EPYC).", "Together these used 9.9 vCPU-minutes."]}}